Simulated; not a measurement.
{"formula": "Ag2CdSiSe3S", "space_group": "Cm", "property": "self-trapping of a carrier as a small polaron", "of": {"carrier": "hole"}, "method": {"name": "r²SCAN+rVV10 supercell at one k-point, searched from several distortions in PBEsol, with the carrier's self-interaction avoided by taking its energy from an orbital of the distorted, neutral cell and its forces from a run with a twentieth of it", "program": "VASP 6.6.1, with our DFT code for the permittivities", "known_error": "In 34 cases in oxides and halides, of which only three were free holes, it agreed with measurement on whether a carrier traps itself."}, "notes": ["A starting distortion around a single atom was calculated for Se, Ag and S, and for no other element.", "Only a few of the crystal's bonds and sites were distorted, so a trap elsewhere isn't ruled out.", "The remaining notes are on the crystal's structure and ground state.", "r²SCAN+rVV10 puts Cu's and Ag's filled d levels too high, so such a compound's gap is typically 0.6 to 1.1 eV too narrow, and can close."], "structure": {"cell": {"a": 8.05, "b": 8.149, "c": 7.134, "beta": 123.69}, "sites": [["Ag", "4b", 0, 0.2303, 0], ["Cd", "2a", 0.5122, 0, 0.4839], ["Si", "2a", 1.0114, 0, 0.4836], ["Se", "2a", 0.6703, 0, 0.2408], ["Se", "4b", 0.1157, 0.2221, 0.7178], ["S", "2a", 0.1257, 0, 0.2758]], "relaxed_in": "r²SCAN+rVV10", "starting_structure": "a calculated one from the Open Quantum Materials Database"}, "values": {"trapping_energy_eV": 0.0}, "ground_state": {"method": "r²SCAN+rVV10", "program": "our DFT code", "energy_above_hull_meV_per_atom": 43, "magnetic_order": "none"}, "notes_on_the_results": {"notes": ["The supercell has 48 atoms, and its images lie 10.8 Å apart. In that cell, at one mean-value k-point, away from Γ, VASP relaxed six starting distortions with PBEsol, in which none bound the hole, and then the likeliest of them with r²SCAN+rVV10. In r²SCAN+rVV10, at that k-point, the undistorted cell's highest filled orbital is 58% on Se and 37% on Ag, counting only what lies within spheres about the atoms.", "No self-trapped hole was found. From the likeliest starting structure it spread too far to count as localised in both functionals, even when the forces that it exerts on the atoms were artificially increased. So the trapping energy is given as 0. A large polaron, wider than the cell, isn't ruled out."]}, "run_times": {"this_property": ["Our DFT code, r²SCAN single point, 2 runs (8 atoms): 14 s (60 k-points) and 16 s (200 k-points) on 4 vCPUs.", "Our DFT code, r²SCAN single point with band energies, 2 runs (8 atoms, 128 k-points): 15 s (bands at 10 k-points) and 46 s (bands at 173 k-points) on 4 vCPUs (Intel Xeon).", "Our DFT code, r²SCAN DFPT Γ-point phonons, permittivity and Born charges with their ground state (8 atoms, 128 k-points, 432-point k-mesh for the density and further k-points of its own for the field's response): 2.0 min on 16 vCPUs (AMD EPYC).", "pydefect, finite-size charge corrections: 3 s on 4 vCPUs (AMD EPYC)."]}}